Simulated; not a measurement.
{"formula": "ZrSiO4", "space_group": "I4_1/amd", "property": "the electronic and static permittivities, Born charges and optical vibrations at Γ", "method": {"name": "the dielectric response, starting from the crystal as relaxed in revPBE", "program": "our DFT code", "run_in": "revPBE", "as_run": ["Our DFT code calculated the response to a field and the vibrations at Γ by perturbation theory in revPBE, for the relaxed crystal."], "by_quantity": ["birefringence: revPBE, of the electrons alone, at long wavelengths; in size", "refractive index: revPBE, of the electrons alone, at long wavelengths"], "in_general": "Perturbation theory gives the electronic permittivity and, except in most magnets, the Born charges. Where it can't take the ground state's functional, another stands in. Harmonic vibrations give the ions' part. Against measurements, r²SCAN's electronic permittivity was typically 5% off (HSE06's 2%), at worst 31% high or 66% low, and the top frequency 3%. Across 120 crystals, r²SCAN's static permittivity was typically 4% off below 20, and 21% above. Our DFT code gives the electrons' response and force constants. A repeat uses VASP. Our own scripts take slopes where runs give only forces or Berry phases, impose symmetry and sum rules, find the modes, and apply Gonze and Lee's formulas."}, "notes": ["Our DFT code calculated the response to a field and the vibrations at Γ by perturbation theory in revPBE, for the relaxed crystal."], "structure": {"origin_choice": 2, "cell": {"a": 6.718, "c": 6.045}, "sites": [["Zr", "4a", 0, 0.75, 0.125], ["Si", "4b", 0, 0.25, 0.375], ["O", "16h", 0, 0.0666, 0.1946]], "relaxed_in": "revPBE", "starting_structure": "a measured one from the Crystallography Open Database"}, "values": {"electronic_permittivity": 4.17, "static_permittivity": 14.3, "refractive_index": 2.042, "birefringence": 0.065, "lowest_optical_vibration_at_Γ_in_cm⁻¹": 144, "highest_vibration_at_Γ_without_the_longitudinal_shift_in_cm⁻¹": 951, "highest_vibration_at_Γ_with_the_longitudinal_shift_in_cm⁻¹": 1037}, "notes_on_the_results": {"notes": ["Electronic permittivity ε∞, with the ions held: 4.08 in the plane of a and b and 4.35 along c, with a mean of 4.17. Well below the gap and above the vibrations, the mean gives a refractive index of 2.042, and the birefringence is 0.065, with the higher index for a field along c.", "Born charges in e, as means over directions: Zr +5.20, Si +3.62 (principal values +3.19, +3.19 and +4.49), O −2.21 (principal values −3.28, −2.22 and −1.12).", "Static permittivity, with the ions free and the cell held: 14.8 in the plane of a and b and 13.3 along c, with a mean of 14.3. Of the 10.1 that the ions add to the mean, 5.78 comes from the vibration at 244 cm⁻¹ (kinetic energy 49% Zr and 43% O), 2.51 from that at 305 cm⁻¹ (56% O and 43% Zr) and 0.96 from that at 810 cm⁻¹ (61% O and 39% Si). The polar vibrations' mean frequency, weighted by what each adds and taken over inverse squares, is 280 cm⁻¹.", "Optical vibrations at Γ, without the longitudinal shift, run from 144 to 951 cm⁻¹, and number 33. The lowest one's kinetic energy is 100% O, and the highest one's 64% O and 36% Si. With the field that a long polar wave brings, the highest frequency in any direction is 1037 cm⁻¹, and that vibration's kinetic energy is 52% O and 47% Si."]}, "run_times": {"this_calculation": ["Our DFT code, revPBE DFPT Γ-point phonons, permittivity and Born charges with their ground state (12 atoms, 4×4×4 k-mesh, 4×4×4 k-mesh for the field's response in a reduced basis): 3.5 min on 4 vCPUs (Intel Xeon)."]}}